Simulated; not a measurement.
{"formula": "Ni7Cu4Zn", "space_group": "P-1", "property": "magnetocrystalline anisotropy and orbital moments", "method": {"name": "r²SCAN with spin–orbit coupling, in the projected form, by second variation, summed by tetrahedra, without the spins' canting", "program": "dft", "known_error": "On 20 ferromagnetic metals in our tests, given their measured structures and orders, it had the measured easy direction for 16 and the anisotropy constant within a factor of two for 10, but another order can reverse its sign. r²SCAN has no unique form for spins that can tilt. On 60 random magnets with small cells, in the DFT code but with smearing, older PAW data and coarser k-meshes, the spin–orbit part in its multicollinear form, which we trust less, differed from the projected form's by a median of 21%, and had the other sign for 6."}, "notes": ["The anisotropy field is 2K/M, the magnetic hardness is √(K/μ₀M²), and the bound on the energy product is for a coercivity as large as that field.", "The anisotropy is for 0 K, and includes the dipolar energy. We haven't tested the orbital moments against measurements.", "An element's sites are numbered as they come in the structure.", "The remaining notes are on the crystal's structure and ground state.", "r²SCAN can give a metal moments that are too large, or that the real one lacks, and can choose the wrong order."], "caution": "The crystal's structure or ground state is in some doubt; see the notes after the results.", "values": {"anisotropy_constant_MJ_per_m3": 0.12, "anisotropy_energy_meV_per_magnetic_atom": 0.014, "easy_axis": "[0.37 −0.46 1]", "hard_axis": "[−0.94 1 0.37]", "direction_is_clear_of_the_k_point_error": true, "anisotropy_field_T": 1.0, "magnetic_hardness_parameter": 1.31, "bound_on_the_energy_product_kJ_per_m3": 18, "spin_magnetisation_T": 0.3, "orbital_moments_μB": {"spins along [0.37 −0.46 1]": {"Ni1": 0.048, "Ni2": 0.042, "Ni3": 0.04, "Ni4": 0.047}, "spins along [1 0.65 0.33]": {"Ni1": 0.043, "Ni2": 0.042, "Ni3": 0.04, "Ni4": 0.047}}}, "structure": {"cell": {"a": 4.301, "b": 5.001, "c": 6.583, "alpha": 100.98, "beta": 108.79, "gamma": 89.92}, "sites": [["Ni", "1a", 0, 0, 0], ["Ni", "2i", 0.0036, 0.1673, 0.6686], ["Ni", "2i", 0.4952, 0.2466, 0.9977], ["Ni", "2i", 0.5013, 0.4155, 0.6677], ["Cu", "2i", 0.0009, 0.668, 0.6648], ["Cu", "2i", 0.4999, 0.0835, 0.334], ["Zn", "1c", 0, 0.5, 0]], "relaxed_in": "r²SCAN", "starting_structure": "a calculated one from the Alexandria database"}, "ground_state": {"method": "r²SCAN", "program": "dft", "energy_above_hull_meV_per_atom": 51, "magnetic_order": "ferromagnetic", "kind_of_order_is_decided_in_this_method": false}, "notes_on_the_results": {"notes": ["Spin–orbit coupling is added to the collinear state by second variation. In r²SCAN the spin moments within atomic spheres are Ni1 0.55, Ni2 0.50, Ni3 0.54, Ni4 0.51 μB.", "The easiest direction is [0.37 −0.46 1]. Spins along [1 0.65 0.33] cost 0.0141 meV per magnetic atom more, and along [−0.94 1 0.37], the hardest, 0.0603. The barrier between the first two is K = 0.120 MJ/m³, to within about 0.025 from the k-points and how they are summed.", "In meV per magnetic atom, the energy along [1 0.65 0.33] less that along [0.37 −0.46 1] is made of +0.0147 from spin–orbit coupling in second variation with smearing, −0.0008 from removing the smearing and +0.0002 from the dipolar fields between the atoms (without a sample's shape). Half the change in each element's spin–orbit energy is Ni +0.0175, Cu −0.0033, Zn +0.0004. That splits what two elements cause together equally between them, and would add up to the first part if second order were exact.", "Orbital moments are means over a site's atoms, projected on orthogonalised (Löwdin) atomic orbitals, in second variation, and positive where parallel to the atom's spin.", "The dipolar part is summed over the spin density of the run without spin–orbit coupling. It leaves out each atom's field on itself, taking an atom to be all the points that lie nearest to it.", "In its projected form, r²SCAN sees the spin density only along the direction that is being tested, so a tilt of the spins away from that direction has no exchange field. Symmetry lets the spins cant when they lie along some of these directions. The projected form leaves out the energy of that canting, which can exceed the whole anisotropy, and reverse its sign.", "The finest k-mesh has 2,560 points. The directions' energies are summed on it by tetrahedra, which have no smearing but converge more slowly with the k-mesh. The density, the spin and orbital moments and the elements' shares have a Gaussian smearing of 0.1 eV. The PAW data and the cutoff, of 528 eV, are the defaults of the DFT code.", "The remaining notes are on the crystal's structure and ground state.", "The magnetic order is undecided, since the lowest states are too close to rank with confidence."]}, "run_times": {"this_property": ["r²SCAN single point (12 atoms, 320 k-points, spin-polarised): 83 s on 16 vCPUs (Intel Xeon).", "NumPy and SciPy, dipolar sum over the spin density: 7 s on 16 vCPUs (Intel Xeon).", "r²SCAN single point with force-theorem magnetic anisotropy, continued from the converged state (12 atoms, 320 k-points, 2,560-point k-mesh for the non-self-consistent bands, spin-polarised): 20 min on 16 vCPUs (Intel Xeon).", "Together these used 5.7 vCPU-hours."]}}